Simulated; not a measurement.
{"formula": "NaErO2", "space_group": "C2/c", "property": "point defect", "of": {"defect": "Zr on Er's site", "site": ["Er", "4e", 0, 0.3067, 0.25]}, "method": {"name": "DD-RSH-CAM supercell at one k-point, with the atoms held where r²SCAN left them after a search in PBEsol, and corrected for its size", "program": "VASP 6.6.1, with our DFT code for the band gap and the permittivities, and pydefect 0.10.1 for the correction", "known_error": "Seventeen donors' levels were 0.19 eV from measured ones on average, but the six deeper than 0.1 eV were 0.4 off and the worst 1.7."}, "notes": ["Each charge's spin was chosen at a k-point that splits degenerate levels, and in PBEsol unless another came close there, so a higher one may be the true one. Only the nearest neighbours are listed, so longer bonds may be left out.", "In our tests on nine oxides of Zn, Cd or main-group metals, DD-RSH-CAM's gap was always wider than the measured one, by 0.7 eV on average. So this gap may be too wide, and levels may lie nearer one edge or both than is given.", "The remaining notes are on the crystal's structure and ground state.", "Er is calculated as trivalent, with its 4f electrons held in the core, so their moment and levels are left out. Its PAW file is pslibrary's, regenerated with an added f projector that was set by agreement with VASP.", "The gap in r²SCAN is usually too narrow, but the 4f levels that are left out, above all Pr's and Tb's, can really lie inside a wide gap, and make the real one narrower still."], "caution": "Some of these results are doubtful; see the notes after them.", "values": {"host_band_gap_eV": 7.55, "stable_charges": [1, 0, -1, -2], "further_charges_may_be_stable": true, "transition_levels": [{"charges": "+1/0", "above_valence_band_eV": 6.63, "below_conduction_band_eV": 0.92}, {"charges": "0/-1", "above_valence_band_eV": 7.06, "below_conduction_band_eV": 0.49}, {"charges": "-1/-2", "above_valence_band_eV": 7.51, "below_conduction_band_eV": 0.05}]}, "structure": {"cell": {"a": 6.565, "b": 13.037, "c": 5.847, "beta": 122.92}, "sites": [["Na", "4e", 0, 0.0557, 0.25], ["Na", "4e", 0, 0.8198, 0.25], ["Er", "4e", 0, 0.3067, 0.25], ["Er", "4e", 0, 0.5672, 0.25], ["O", "8f", 0.2056, 0.4365, 0.2082], ["O", "8f", 0.2296, 0.3119, 0.7099]], "relaxed_in": "r²SCAN", "starting_structure": "a measured one from the Crystallography Open Database"}, "ground_state": {"method": "r²SCAN", "program": "our DFT code", "energy_above_hull_meV_per_atom": 0, "magnetic_order_without_4f_moments": "none"}, "notes_on_the_results": {"notes": ["Charges from +1 to −3 were calculated, in a supercell of 64 atoms whose images lie 9.8 Å apart. There, at one mean-value k-point, away from Γ, VASP relaxed 22 defect structures with PBEsol, and then, with r²SCAN, the best at each charge that the defect held. A relaxation stops, often at its first step in the second functional, once it is predicted to gain under 4 meV more in the first or 8 meV in the second, and that gain is counted. One that runs out of steps may have up to 50 meV left. The size correction (after Kumagai and Oba) uses a static permittivity of 10.8 to 19.1 by axis. Of two sites it is on the one that is lowest at a charge of +1, by 0.09 eV in PBEsol. Its other charges were started only there, and on another site its levels may differ.", "VASP then ran DD-RSH-CAM on six of the defect's structures and on the perfect cell, with the atoms held. Those are the states that were stable in r²SCAN or might become so, with any other spin that lay lowest in PBEsol but that neither of the two could hold, and the hybrid hasn't tested any other charge. The valence-band top is the perfect cell's highest level, moved by r²SCAN's step from its k-point to the true top, and the gap of 7.6 eV is DD-RSH-CAM's by our DFT code. The 4f electrons of Er are held in the core, so any band edge, level or trapping that they would bring is left out. DD-RSH-CAM's share of exact exchange falls from 100% at short range to 29% at long range, which is the inverse of the crystal's electronic permittivity, and is half way between at 0.4 Å.", "As the Fermi level rises through the gap, the defect's charge goes from +1 to 0, then −1, then −2. (+1/0) lies 6.63 eV above the valence-band top and 0.92 eV below the conduction-band bottom. (0/−1) lies 7.06 eV above the valence-band top and 0.49 eV below the conduction-band bottom. (−1/−2) lies 7.51 eV above the valence-band top and 0.05 eV below the conduction-band bottom.", "Counting from the valence-band top, the study from r²SCAN's energies, in HSE06's gap of 5.9 eV, has (+1/0) at 4.54 eV. That puts (+1/0) 1.34 eV below HSE06's conduction-band bottom. That study's energy at a charge of 0 isn't plain r²SCAN's, whose self-interaction tends to spread a carrier. The trapped electron's energy is taken from its orbital, as calculated in the same structure without that carrier. Not all of that study's levels are settled.", "At a charge of +1, it has 6 O at 2.15 Å, where Er had 6 O at 2.26 Å. At a charge of 0, with one unpaired electron and 79% of the atoms' spin on one Zr, it has 6 O at 2.16 to 2.30 Å, where Er had 6 O at 2.26 Å. At a charge of −1, with two unpaired electrons and 74% of the atoms' spin on one Zr, it has 6 O at 2.28 to 2.39 Å, where Er had 6 O at 2.26 Å. At a charge of −2, with three unpaired electrons and 68% of the atoms' spin on one Zr, it has 6 O at 2.36 to 2.41 Å, where Er had 6 O at 2.26 Å.", "With self-interaction taken out, the study in r²SCAN traps an electron 1.34 eV from the conduction-band bottom, at a charge of 0. Methods can differ by half an eV or more on such a carrier, even on one structure.", "Where Zr has a partly filled d or f shell, its levels are less sure, since its structures and spins come from semilocal functionals, and a hybrid too can misplace such a shell. That near the conduction-band bottom, and at so high a charge, (−1/−2) may not lie in the gap at all, given the error of the correction for the cell's size.", "No starting structure put a second electron into the first one's distortion, so a state with two may lie lower than any here, which would deepen its level or add one."]}, "run_times": {"this_property": ["Our DFT code, r²SCAN DFPT permittivity and Born charges with their ground state (16 atoms, 48 k-points, 576-point k-mesh for the field's response in a reduced basis): 3.2 min on 16 vCPUs (AMD EPYC).", "Our DFT code, RPA@r²SCAN dielectric matrix at one q-point with its ground state (16 atoms, 3 k-points, 876 empty bands, 150 eV screening cutoff): 20 s on 16 vCPUs (Intel Xeon).", "Our DFT code, DD-RSH-CAM single point (16 atoms, 36 k-points): 45 s on 16 vCPUs (AMD EPYC).", "Our DFT code, DD-RSH-CAM's screened stand-in single point with band energies (16 atoms, 36 k-points, bands at 2 k-points): 75 s on 16 vCPUs (AMD EPYC).", "Our DFT code, r²SCAN single point (16 atoms, 48 k-points): 14 s on 4 vCPUs (AMD EPYC).", "Our DFT code, HSE06 single point with band energies (16 atoms, 36 k-points, bands at 2 k-points): 74 s on 16 vCPUs (AMD EPYC).", "Our DFT code, r²SCAN single point with band energies (16 atoms, 90 k-points, bands at 4 k-points): 19 s on 4 vCPUs (AMD EPYC).", "Our DFT code, r²SCAN DFPT Γ-point phonons, permittivity and Born charges with their ground state (16 atoms, 48 k-points, 576-point k-mesh for the field's response in a reduced basis): 6.7 min on 16 vCPUs (AMD EPYC).", "pydefect, finite-size charge corrections, 33 runs: 2 to 3 s each on 4 vCPUs, summing to 72 s.", "Its runs, timed or not, include those on the perfect crystal, and the semilocal search for the defect's structures."]}}